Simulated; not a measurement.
{"formula": "AgZnGaS3", "space_group": "Cm", "property": "Seebeck coefficient against doping and temperature", "of": {"carriers": "holes"}, "method": {"name": "Boltzmann equation at a constant relaxation time, on HSE06's bands with spin–orbit coupling, as our own script fitted them to its levels and r²SCAN's", "program": "The DFT code and BoltzTraP2 26.3.1"}, "notes": ["BoltzTraP2 interpolated the bands from 394 k-points that symmetry leaves distinct, and misses further points near the edges by about 1 meV.", "Each mass is that of one parabolic band with as many holes and the same conductivity or Seebeck coefficient.", "While one sign of carrier conducts, the coefficient depends on how the relaxation time changes with energy, and not on its length. The second set of values has scattering in proportion to the density of states, which in doped crystals missed measurements by more, nearly always falling short, and sometimes had the wrong sign.", "The highest power factor is sought among the dopings of 10¹⁷ to 10²¹ per cm³ that give the coefficient the carriers' own sign, and leave the Fermi level within 0.5 eV of the gap.", "Doping only moves the Fermi level in the static crystal's bands, which is crude at 10²¹ per cm³. Phonon drag and polarons are left out, and whether the crystal can be so doped or so heated isn't calculated.", "The remaining notes are on the crystal's structure and ground state.", "r²SCAN puts Cu's and Ag's filled d levels too high, so such a compound's gap is typically 0.6 to 1.1 eV too narrow, and can close."], "caution": "Some of these results are doubtful; see the notes after them.", "values": {"net_doping_per_cm3": [1e+18, 1e+19, 1e+20, 1e+21], "seebeck_coefficient_microvolt_per_K": {"300 K": [597, 399, 206, 46], "600 K": [667, 468, 271, 88], "900 K": [704, 506, 308, 116]}, "seebeck_coefficient_with_scattering_by_density_of_states_microvolt_per_K": {"300 K": [556, 359, 175, 26], "600 K": [635, 437, 242, 63], "900 K": [676, 478, 281, 97]}, "seebeck_coefficient_by_axis_microvolt_per_K": {"best conducting": {"300 K": [598, 400, 206, 49], "600 K": [669, 471, 274, 92], "900 K": [708, 510, 312, 122]}, "second": {"300 K": [600, 402, 207, 32], "600 K": [655, 457, 258, 54], "900 K": [679, 480, 281, 74]}, "third": {"300 K": [569, 371, 180, 27], "600 K": [635, 437, 240, 47], "900 K": [670, 472, 274, 82]}}, "conductivity_over_relaxation_time_1e18_per_ohm_m_s": {"300 K": [0.028, 0.28, 2.8, 25], "600 K": [0.027, 0.27, 2.7, 23], "900 K": [0.025, 0.24, 2.4, 21]}, "conductivity_over_relaxation_time_by_axis_1e18_per_ohm_m_s": {"best conducting": {"300 K": [0.071, 0.71, 7.2, 65], "600 K": [0.069, 0.69, 6.8, 61], "900 K": [0.064, 0.64, 6.3, 57]}, "second": {"300 K": [0.011, 0.11, 1.1, 9.0], "600 K": [0.01, 0.1, 0.98, 7.4], "900 K": [0.0084, 0.084, 0.82, 6.0]}, "third": {"300 K": [0.0026, 0.026, 0.24, 1.5], "600 K": [0.002, 0.02, 0.19, 1.2], "900 K": [0.0015, 0.015, 0.15, 1.0]}}, "fermi_level_below_the_valence_band_top_eV": {"300 K": [-0.11, -0.05, 0.01, 0.17], "600 K": [-0.28, -0.16, -0.04, 0.15], "900 K": [-0.47, -0.29, -0.1, 0.14]}, "conductivity_mass_in_electron_masses": {"300 K": [1.0, 1.0, 0.99, 1.1], "600 K": [1.0, 1.1, 1.1, 1.2], "900 K": [1.1, 1.1, 1.2, 1.3]}, "seebeck_mass_in_electron_masses": {"300 K": [2.2, 2.2, 2.2, 1.6], "600 K": [1.9, 1.9, 1.9, 1.5], "900 K": [1.7, 1.7, 1.7, 1.4]}, "highest_power_factor_over_relaxation_time_1e10_W_per_m_K2_s": {"300 K": 13, "600 K": 25, "900 K": 34}, "doping_at_that_power_factor_per_cm3": {"300 K": 2e+20, "600 K": 3e+20, "900 K": 5e+20}, "seebeck_coefficient_at_that_power_factor_microvolt_per_K": {"300 K": 157, "600 K": 172, "900 K": 178}, "gap_of_these_bands_eV": 1.93}, "structure": {"cell": {"a": 12.933, "b": 3.798, "c": 5.666, "beta": 115.86}, "sites": [["Ag", "2a", 0, 0, 0], ["Zn", "2a", 0.3326, 0, 0.3155], ["Ga", "2a", 0.6638, 0, 0.6643], ["S", "2a", 0.1777, 0, 0.4378], ["S", "2a", 0.4986, 0, 0.6981], ["S", "2a", 0.8182, 0, 0.0662]], "relaxed_in": "r²SCAN", "starting_structure": "a calculated one, made by putting other elements into a structure from the Materials Project or the Crystallography Open Database and relaxing it with the learned potential PET-OMat"}, "ground_state": {"method": "r²SCAN", "program": "dft", "energy_above_hull_meV_per_atom": 22, "magnetic_order": "none"}, "notes_on_the_results": {"notes": ["The bands are r²SCAN's, corrected by a fit to HSE06's own levels at 65 k-points. Near the edges the fit misses a point that is left out of it by about 1 meV, on average.", "The bands have a gap of 1.93 eV, against a gap of 1.26 eV in r²SCAN with spin–orbit coupling.", "Within 0.3 eV of their top, the valence bands have maxima at the zone-boundary point k = (1, 0, 0) (one valley). Here k is in the reciprocal axes of the conventional cell. Valleys with a barrier of under 15 meV between them count as one.", "The values without an axis are for grains of all orientations side by side. In so low a symmetry the axes are the conductivity's principal ones, which are found anew at each doping and temperature. It can conduct under 5% as well along the third as it does at best, so the coefficient there is of little use."], "on_the_method": {"known_error": "In our only tests with gaps over 1 eV in r²SCAN, on three oxides and TiCoSb, whose gaps reach 2.2 eV, it fell short of all 14 measured coefficients, typically by a third."}}, "run_times": {"this_property": ["r²SCAN+SOC single point with band energies, 3 runs (6 atoms, 64 k-points): from 18 s (bands at 94 k-points) to 26 s (bands at 154 k-points) on 16 vCPUs (AMD EPYC), summing to 69 s.", "r²SCAN+SOC single point with band energies, 3 runs (6 atoms, 64 k-points): from 17 s (bands at 8 k-points) to 29 s (bands at 18 k-points) on 4 vCPUs (AMD EPYC), summing to 70 s.", "Gaussian-process model of a hybrid's correction to the bands, 3 runs: 1 s each on 4 vCPUs (AMD EPYC), summing to 3 s.", "HSE06+SOC single point with band energies, 2 runs (6 atoms, 48 k-points, light settings): 2.1 min (bands at 20 k-points) and 2.5 min (bands at 27 k-points) on 16 vCPUs (AMD EPYC).", "BoltzTraP2, band interpolation and Boltzmann transport (6 atoms, 8 bands, 394 irreducible k-points): 6 s on 4 vCPUs (AMD EPYC).", "BoltzTraP2, band interpolation and search for valleys (6 atoms, 8 bands, 394 irreducible k-points): 4 s on 4 vCPUs (AMD EPYC).", "Together these used 98 vCPU-minutes."]}}